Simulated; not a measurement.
{"formula": "NpAs", "space_group": "Pm-3m", "property": "Bader charges", "method": {"name": "r²SCAN, with Bader's analysis of the density", "program": "our DFT code", "known_error": "In our tests on over 100 crystals, our DFT code's and VASP's mean charges of an element differed by 0.01 e in the median, and by about 0.3 e at most, in perchlorates, where our DFT code's match a calculation with all the electrons."}, "notes": ["A Bader charge is not an oxidation state: in a salt it's usually smaller, and in an alloy it also counts how the atoms share the space.", "Our own script averages the atoms' charges, and gives any maximum of the density on a bond between two like atoms of a non-metal or metalloid to those atoms.", "Electrons between the atoms, as in an electride, count as an atom's unless the density has a maximum there.", "The values leave out spin–orbit coupling.", "The remaining notes are on the crystal's structure and ground state.", "A real form can lie above another if it is made at high pressure or temperature. DFT can also misrank two forms, as r²SCAN puts rutile above anatase, and hcp Co above bcc.", "A partly filled 5f shell has several states in r²SCAN, and a calculation can end in one that is up to 0.1 eV per atom above the lowest, with another gap and another ranking of the magnetic orders. In our tests, r²SCAN's volumes for metals with moments on uranium, plutonium or americium ran from 6% too small to 15% too large.", "The ground state's moments on neptunium are the spins alone, without the orbital moments that spin–orbit coupling brings. The real moments on neptunium, and their order, may be quite different, and in many such metals they vanish.", "DFT can miss strong correlation in the 5f bands of neptunium, so the real states at the Fermi level may be quite different.", "r²SCAN can give a metal moments that are too large, or that the real one lacks, and can choose the wrong order."], "structure": {"cell": {"a": 3.583}, "sites": [["Np", "1a", 0, 0, 0], ["As", "1b", 0.5, 0.5, 0.5]], "relaxed_in": "r²SCAN", "starting_structure": "a calculated one from the Materials Project"}, "values": {"mean_charges_e": {"Np": 1.32, "As": -1.32}, "mean_basin_volumes_Å3": {"Np": 21.6, "As": 24.4}}, "ground_state": {"method": "r²SCAN", "program": "our DFT code", "energy_above_hull_meV_per_atom": 357, "magnetic_order": "ferromagnetic"}, "notes_on_the_results": {"notes": ["The remaining notes are on the crystal's structure and ground state.", "The crystal lies 357 meV per atom above another structure of this formula, a measured one (COD 1540223) in space group Fm-3m."]}, "run_times": {"this_property": ["Our DFT code, r²SCAN single point with Bader charges (2 atoms, 4,394 k-points, spin-polarised): 26 s on 4 vCPUs (AMD EPYC)."]}}